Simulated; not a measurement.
{"formula": "CaCoSi2", "space_group": "P2_1/m", "property": "optical response and colour of a metal", "method": {"name": "r²SCAN", "program": "dft", "known_error": "In our tests on 21 metals, its reflectance near 633 nm missed the measured one by 4 percentage points in the median, but by 19 to 28 in copper, TiN and AuAl₂, and in an earlier test by 38 in VN."}, "notes": ["The spectrum is that of independent particles, without local fields or spin–orbit coupling. The free electrons' damping isn't calculated, but taken as 0.1 eV. The transitions between bands are smeared by 0.1 eV, and their lifetimes, which would smooth peaks and dips, are left out.", "A reflectance is a flat surface's at normal incidence, and the colour is that of its mirror reflection in daylight. They and ε are means over polarisations. The film is free-standing and has that mean ε, and the sunlight is AM1.5G. The sphere is far smaller than the wavelength, and a value for a range is a mean over photon energy.", "The lowest plasmon is taken as the first energy at which ε₁ rises through zero with an ε₂ under 2, or under 5 if that zero is sharp. The strongest peak of energy loss can lie far higher. Over 8 eV ε₁ often grazes zero, so the plasmon can be many eV wide, and another zero could have counted. Its energy hasn't been tested against measurement.", "The remaining notes are on the crystal's structure and ground state.", "r²SCAN puts the magnetic metals Cr, Fe and Co too low in energy beside many of their compounds, so one that has been made can seem unstable, most of all where that element is among its competing phases."], "structure": {"cell": {"a": 4.354, "b": 3.922, "c": 7.898, "beta": 103.38}, "sites": [["Ca", "2e", 0.096, 0.25, 0.2004], ["Co", "2e", 0.3819, 0.25, 0.6053], ["Si", "2e", 0.4653, 0.25, 0.9045], ["Si", "2e", 0.8299, 0.25, 0.5084]], "relaxed_in": "r²SCAN", "starting_structure": "a calculated one from the Alexandria database"}, "values": {"unscreened_plasma_energy_of_free_electrons_eV": 3.15, "least_unscreened_plasma_energy_over_polarisations_eV": 2.29, "polarisation_of_plasmon_and_onset": "in the direction in which the crystal conducts best", "lowest_plasmon_eV": 16.47, "interband_onset_eV": null, "reflectance_percent": {"450 nm": 41, "550 nm": 46, "633 nm": 47, "650 nm": 47}, "permittivity_at_633_nm": {"ε1": 3.4, "ε2": 16}, "interband_ε2": {"0.5 eV": 22, "0.75 eV": 21, "1 eV": 20, "1.25 eV": 22, "1.5 eV": 21, "2 eV": 16, "3 eV": 11, "5 eV": 7.7}, "colour_CIELAB": {"L*": 73, "a*": 0, "b*": 5, "C*": 5}, "sunlight_absorbed_by_an_opaque_piece_percent": 52, "daylight_through_a_10_nm_film_percent": 30, "width_of_hyperbolic_range_eV": 0.0, "absorption_of_a_small_sphere_in_water_um2_per_um3": {"400 to 700 nm": 16, "700 to 1350 nm": 5.6}, "mean_interband_ε2_from_800_to_2500_nm": 22}, "ground_state": {"method": "r²SCAN", "program": "dft", "energy_above_hull_meV_per_atom": 17, "magnetic_order": "none"}, "notes_on_the_results": {"notes": ["The free electrons' plasma energy is 3.15 eV (3.9 along b, 3.1 at 4° from a and 2.3 nearly perpendicular to the ab plane). The plasmon is given for light polarised in the direction in which the crystal conducts best. That polarisation's ε₁ first rises through zero at 0.80 eV, but with an ε₂ of 16 that is too damped to count as a plasmon. The lowest zero that is sharp, or has little loss, is the plasmon at 16.47 eV.", "Up to 8 eV, the mean ε₂ of the transitions between bands has local peaks of 25 at 0.6 eV and 23 at 1.4 eV. For light polarised in the direction in which the crystal conducts best, the ε₂ of the transitions between bands is already over 1 at 0.3 eV, the lowest energy that is looked at, so no onset is given. A clear window, in which it stays under 1 just above the plasmon, is looked for only where the plasmon lies under 5 eV.", "At 633 nm, by axis, ε is −1.2 + 18i nearly perpendicular to the ab plane, 5.1 + 17i along b and 6.4 + 13i at 5° from a. Depending on the polarisation, the reflectance runs from 41 to 53%, a contrast of 13 points by the unrounded values.", "The absorption of a small sphere of it in water has no strong, clear peak between 0.5 and 5 eV, but rises to 56 μm² per μm³ by 5 eV. The sphere's plasmon needs ε₁ near −3.5 and a small ε₂.", "From 3.68 eV to 6.45 eV, ε₁ is negative for one polarisation and positive for another, and that is the widest of several such stretches. But to count as hyperbolic it has to be larger in size than ε₂ in both, and no such range is 0.05 eV wide. Within that stretch it comes nearest at 4.33 eV, where ε is −2.7 + 10i along b and 2.5 + 9.8i along a."]}, "run_times": {"this_property": ["r²SCAN single point with independent-particle optics (8 atoms, 480 k-points, 60 empty bands, k·p interpolation between the k-points): 54 min on 4 vCPUs (AMD EPYC)."]}}